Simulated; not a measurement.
{"formula": "Li4Cu3O6", "space_group": "Cm", "property": "band gap", "method": {"name": "HSE06, without phonons or spin–orbit coupling", "program": "dft", "known_error": "In our tests on nine magnetic oxides of copper, HSE06's gap was always wider than the measured one, by 1.4 eV on average."}, "notes": ["The least direct gap is taken within one spin.", "HSE06's band edges were sought on its k-mesh, at points where the ground state's bands lie at or near their edges, and where its own levels pointed to a narrower gap. So a place that symmetry doesn't fix is usually taken from those bands, and is only rough.", "HSE06 can hold up moments and open a false gap in a compound of more than divalent copper that is really a metal.", "Coordinates of k are in the reciprocal axes of the conventional cell.", "The remaining notes are on the crystal's structure and ground state.", "Without a U, r²SCAN can turn an insulating oxide or halide with moments into a metal.", "r²SCAN can give a metal moments that are too large, or that the real one lacks, and can choose the wrong order."], "caution": "The crystal's structure or ground state is in some doubt; see the notes after the results.", "structure": {"cell": {"a": 10.062, "b": 8.159, "c": 7.19, "beta": 116.83}, "sites": [["Li", "2a", 0, 0, 0], ["Li", "2a", 0.4045, 0, 0.693], ["Li", "4b", 0.0224, 0.3374, 0.0458], ["Li", "4b", 0.2206, 0.1639, 0.2896], ["Li", "4b", 0.3179, 0.3389, 0.6006], ["Cu", "2a", 0.2255, 0, 0.9087], ["Cu", "2a", 0.5159, 0, 0.4204], ["Cu", "4b", 0.0063, 0.1636, 0.416], ["Cu", "4b", 0.2118, 0.3333, 0.8885], ["O", "2a", 0.0822, 0, 0.3146], ["O", "2a", 0.6033, 0, 0.9341], ["O", "2a", 0.7976, 0, 0.8], ["O", "2a", 0.9222, 0, 0.4992], ["O", "4b", 0.1034, 0.3208, 0.3453], ["O", "4b", 0.1394, 0.1638, 0.9938], ["O", "4b", 0.3169, 0.1649, 0.8353], ["O", "4b", 0.4183, 0.1731, 0.4949]], "relaxed_in": "r²SCAN", "starting_structure": "a calculated one from the Materials Project"}, "values": {"band_gap_eV": 0.42, "gap_type": "indirect", "valence_top_at": "near k = (0, 0.56, 0.33)", "conduction_bottom_at": "near k = (0, 0.44, 0.33)", "least_direct_gap_eV": 0.46, "least_direct_gap_at": "near k = (0.03, 0.5, 0.23)", "sizes_of_the_largest_moments_within_atomic_spheres_μB": {"Cu": 0.72}}, "ground_state": {"method": "r²SCAN", "program": "dft", "energy_above_hull_meV_per_atom": 17, "band_gap_eV": 0.0, "magnetic_order": "ferromagnetic", "kind_of_order_is_decided_in_this_method": false}, "notes_on_the_results": {"notes": ["At their nearest, the two edges' k-points lie 0.09 Å⁻¹ apart.", "Both edges belong to the majority spin.", "The remaining notes are on the crystal's structure and ground state.", "Learned potentials relaxed some other structures of this formula and put them higher, and DFT didn't calculate them, so one may still be lower.", "The magnetic order is undecided, since the lowest states are too close to rank with confidence.", "The ground state's Fermi level lies about 0.5 eV above a gap of about 0.3 eV, with 2 electrons between them for every 26 atoms."]}, "run_times": {"this_property": ["HSE06 single point with band energies, 3 runs (26 atoms, 60 k-points, spin-polarised): from 3.8 min (bands at 16 k-points) to 4.6 min (bands at 7 k-points) on 16 vCPUs (Intel Xeon), summing to 12 min.", "PBEsol+U single point, 2 runs (26 atoms, 12 k-points, spin-polarised): 9 to 12 s each on 4 vCPUs (Intel Xeon).", "PBEsol+U search for the lowest filling of the orbitals (26 atoms, 12 k-points, spin-polarised, light settings): 99 s on 4 vCPUs (Intel Xeon).", "Together these used 3.4 vCPU-hours."]}}